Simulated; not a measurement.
{"formula": "CaCrRhP2", "space_group": "I-4m2", "property": "plasma frequency and Fermi velocity", "method": {"name": "r²SCAN", "program": "The DFT code and BoltzTraP2 26.3.1", "known_error": "In our tests on 28 metals, its plasma frequencies missed the measured ones by 13% in the median and were mostly too high, most of all in the magnets Fe and FeSn, at 1.7 and 2.6 times the measured."}, "notes": ["BoltzTraP2 interpolated the bands from 396 irreducible k-points. The sums over the Fermi surface are at 300 K, without spin–orbit coupling, averaged over magnetic domains. The plasma frequency is Drude's, unscreened. All electrons are taken to have one mean free path λ, which isn't calculated. Correlations that make electrons heavier are left out.", "These are the figures of the magnetic order that is given, and can change much with that order.", "The remaining notes are on the crystal's structure and ground state.", "r²SCAN puts the magnetic metals Cr, Fe and Co too low in energy beside many of their compounds, so one that has been made can seem unstable, most of all where that element is among its competing phases.", "r²SCAN can give a metal moments that are too large, or that the real one lacks, and can choose the wrong order."], "caution": "The crystal's structure or ground state is in some doubt; see the notes after the results.", "structure": {"cell": {"a": 4.008, "c": 9.901}, "sites": [["Ca", "2a", 0, 0, 0], ["Cr", "2c", 0, 0.5, 0.25], ["Rh", "2d", 0, 0.5, 0.75], ["P", "4e", 0, 0, 0.3795]], "relaxed_in": "r²SCAN", "starting_structure": "a calculated one from the Alexandria database"}, "values": {"plasma_frequency_eV": 2.16, "rms_fermi_velocity_1e5_m_per_s": 2.67, "resistivity_times_mean_free_path_1e-16_ohm_m2": 31.0, "lowest_plasma_frequency_eV": 1.66, "highest_plasma_frequency_eV": 2.37, "resistivity_times_mean_free_path_along_best_axis_1e-16_ohm_m2": 24.8, "resistivity_times_mean_free_path_along_worst_axis_1e-16_ohm_m2": 62.6}, "ground_state": {"method": "r²SCAN", "program": "dft", "energy_above_hull_meV_per_atom": 2, "magnetic_order": "antiferromagnetic"}, "notes_on_the_results": {"notes": ["The plasma frequency is 2.37 eV in the ab plane and 1.66 along c, with a root mean square of 2.16. On their own k-mesh, these sums have 0.40 states per eV and atom at the Fermi level.", "The resistivity times λ is 24.8 × 10⁻¹⁶ Ω m² in the ab plane and 62.6 along c, with a harmonic mean of 31.0.", "The remaining notes are on the crystal's structure and ground state.", "A non-collinear magnetic order, of which none was calculated, is likely to be lower.", "In its magnetic order, a distortion strains the crystal by up to 0.3%, which is averaged out in the structure that is given."]}, "run_times": {"this_property": ["r²SCAN single point with band energies, 3 runs (10 atoms, 1,152 k-points, spin-polarised): from 47 s (bands at 396 k-points) to 60 s (bands at 134 k-points) on 16 vCPUs, summing to 2.6 min.", "BoltzTraP2, band interpolation and Boltzmann transport, 2 runs (10 atoms, 10 bands): 4 s (134 irreducible k-points) and 4 s (396 irreducible k-points) on 4 vCPUs (AMD EPYC).", "Together these used 43 vCPU-minutes."]}}